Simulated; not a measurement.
{"formula": "Ti2Ir2BiAs", "space_group": "Pm", "property": "point defect", "of": {"defect": "Se on As's site", "site": ["As", "1b", 0.6203, 0.5, 0.39]}, "method": {"name": "r²SCAN supercell at one k-point, searched from several starting structures in PBEsol, corrected for its size, and set against HSE06's band edges", "program": "VASP 6.6.1, with our DFT code for the band edges and the permittivity, and pydefect 0.10.1 for the correction"}, "notes": ["The remaining notes are on the crystal's structure and ground state.", "With spin–orbit coupling a gap in r²SCAN is usually too narrow, so it needn't be nearer the real one than the gap without."], "caution": "Some of these results are doubtful; see the notes after them.", "values": {"host_band_gap_eV": 1.24, "stable_charges": [1, 0], "further_charges_may_be_stable": true, "transition_levels": [{"charges": "+1/0", "above_valence_band_eV": 1.08, "below_conduction_band_eV": 0.16}], "formation_energy_with_fermi_level_at_valence_band_top_eV": {"+1": 0.66, "0": 1.74, "-1": 3.37}, "formation_energy_with_fermi_level_in_mid_gap_eV": 1.28, "growth_for_these_energies": {"favours_the_defect": "most", "chemical_potentials_from_elements_at_0_K_eV": {"Se": -1.53, "As": -0.99}, "in_equilibrium_with": ["the phases into which the crystal would decompose, in its place", "solid TiIr from OQMD", "solid TiIrAs (structure by analogy)", "solid Ti₃Ir₄ (structure by analogy)", "solid Ti₃Se₄ from the Materials Project"]}, "unpaired_electrons": {"+1": 0, "0": 1}, "capture_of_a_carrier": {"charge_before": 0, "captures": "hole", "zero_phonon_line_eV": 1.08, "relaxation_energy_eV": 0.04, "mean_phonon_energy_meV": null, "huang_rhys_factor": null, "classical_barrier_to_nonradiative_capture_eV": null, "emission_peak_if_radiative_eV": 1.05, "emission_width_at_300_K_eV": 0.1}}, "structure": {"cell": {"a": 10.539, "b": 4.289, "c": 10.606, "beta": 109.55}, "sites": [["Ti", "1a", 0, 0, 0], ["Ti", "1a", 0.2403, 0, 0.7553], ["Ti", "1a", 0.489, 0, 0.5099], ["Ti", "1a", 0.748, 0, 0.2739], ["Ti", "1b", 0.1194, 0.5, 0.3985], ["Ti", "1b", 0.3729, 0.5, 0.1353], ["Ti", "1b", 0.6128, 0.5, 0.8787], ["Ti", "1b", 0.8736, 0.5, 0.635], ["Ir", "1a", 0.0018, 0, 0.7563], ["Ir", "1a", 0.238, 0, 0.5174], ["Ir", "1a", 0.5071, 0, 0.2729], ["Ir", "1a", 0.7437, 0, 0.0078], ["Ir", "1b", 0.1239, 0.5, 0.1172], ["Ir", "1b", 0.3595, 0.5, 0.8732], ["Ir", "1b", 0.604, 0.5, 0.6242], ["Ir", "1b", 0.8728, 0.5, 0.4009], ["Bi", "1a", 0.2441, 0, 0.2622], ["Bi", "1a", 0.4926, 0, 0.0118], ["Bi", "1a", 0.7433, 0, 0.7555], ["Bi", "1b", 0.8746, 0.5, 0.1407], ["As", "1a", 0.9938, 0, 0.5134], ["As", "1b", 0.1202, 0.5, 0.8783], ["As", "1b", 0.3651, 0.5, 0.6342], ["As", "1b", 0.6203, 0.5, 0.39]], "relaxed_in": "r²SCAN", "starting_structure": "a calculated one from the Open Quantum Materials Database"}, "ground_state": {"method": "r²SCAN", "program": "our DFT code", "energy_above_hull_meV_per_atom": 69, "magnetic_order": "none"}, "notes_on_the_results": {"notes": ["Charges from +1 to −1 were calculated, in a supercell of 72 atoms whose images lie 10.5 Å apart. There, at one mean-value k-point, away from Γ, VASP relaxed twelve defect structures with PBEsol, and then, with r²SCAN, the best at each charge that the defect held. A relaxation stops, often at its first step in the second functional, once it is predicted to gain under 4 meV more in the first or 8 meV in the second, and that gain is counted. One that runs out of steps may have up to 50 meV left. The size correction (after Kumagai and Oba) uses a static permittivity of 27. Of three sites it is on the one that is lowest at a charge of +1, by 0.02 and 0.12 eV in PBEsol. Its other charges were started only there, and on another site its levels may differ. Of the four sites that As has, only three were calculated.", "Aligned by the mean electrostatic potential, HSE06's valence-band top lies 0.22 eV below r²SCAN's, and its conduction-band bottom 0.18 eV above r²SCAN's, whose gap is 0.85 eV with the supercell's settings. These values leave out spin–orbit coupling, which narrows the ground state's gap by 0.12 eV. Unless it is said below, a deep level stays put while those edges move, so its depth changes by that edge's shift.", "No negative state was found to be stable in the gap (though the crossing (0/−1) lies only 0.39 eV inside the conduction band).", "At a charge of +1, it has 4 Ir at 2.57 to 2.64 Å and 6 Ti at 3.04 to 3.11 Å, where As had 4 Ir at 2.55 to 2.62 Å and 6 Ti at 3.01 to 3.06 Å. At a charge of 0, with one unpaired electron and 41% of the atoms' spin on three Ti, it has 4 Ir at 2.57 to 2.64 Å and 6 Ti at 3.05 to 3.12 Å, where As had 4 Ir at 2.55 to 2.62 Å and 6 Ti at 3.01 to 3.06 Å.", "These energies put the crystal 69 meV per atom above its competing phases of other formulas, so it is taken as level with them, which narrows the chemical potentials' range or fixes them.", "At a charge of 0 the defect can capture a hole from the valence-band top, which frees 1.08 eV. The atoms then move, by 0.7 amu^½ Å in mass-weighted distance, and give 0.04 eV to phonons, so the emission peaks at 1.05 eV. Of that relaxation, 0.02 eV is the correction for the cell's size, mostly for the ions' polarisation beyond it. The motion and its forces are only those within the cell. They relax too little within the cell for the phonons' energy to be told from noise, but by a classical estimate the band is 0.10 eV wide at half its height at 300 K. As it came, that energy is 19 meV, for a Huang–Rhys factor of 1.9, which is only for information. The two states' parabolas cross 7.7 eV up, which is the classical barrier to capture without light. Any error in HSE06's gap passes into these energies. With so little relaxation the barrier can't be told from noise either. In our tests in GaN, this method's emission peaks were 0.15 to 0.9 eV too low.", "This method has missed carriers that trap themselves on low-spin Co in its oxides, so it may miss one on Ir here, and a level near a band edge may in truth be deeper. At a charge of −1 the extra electrons spread widely from each of the search's usual starting structures that settled in PBEsol, whose conduction band lies too low. So four distorted starting structures were relaxed again at a k-point where that band lies 0.20 eV higher. None gave a settled structure with those electrons localised in the gap. A DX centre isn't ruled out.", "No growth is in equilibrium with so unstable a crystal. Its own atoms' chemical potentials are on average 0.07 eV higher than those that are used, and one element's may be many times that, which would shift the formation energies, but not the levels.", "At a charge of −1, where it isn't stable, the last carriers may be the band's own, which only so small a cell holds near the defect. Only the nearest neighbours are listed, so longer bonds may be left out.", "The remaining notes are on the crystal's structure and ground state.", "The ground state's band edges weren't searched for again with spin–orbit coupling, so its gap with that may be too wide.", "Spin–orbit coupling narrows the gap in r²SCAN little, if at all. In our tests on such compounds of Pb, Bi or Po, that gap was typically 20 to 30% narrower than HSE06's, which may itself be too wide."], "on_the_method": {"known_error": "Twenty donors' levels were 0.15 eV from measured ones on average, but the seven deeper than 0.1 eV were 0.4 off and the worst 1.4; formation energies were 0.5 eV off for Schottky and Frenkel pairs, nearly all in halides, and a like calculation of neutral oxygen vacancies was 0.8 eV off."}}, "run_times": {"this_property": ["Our DFT code, r²SCAN single point (24 atoms, 24 k-points): 58 s on 4 vCPUs (Intel Xeon).", "Our DFT code, HSE06 single point with band energies (24 atoms, 48 k-points, bands at 1 k-point): 7.2 min on 32 vCPUs (Intel Xeon).", "Our DFT code, r²SCAN single point with band energies (24 atoms, 48 k-points, bands at 4 k-points): 12 s on 16 vCPUs (AMD EPYC).", "Our DFT code, r²SCAN DFPT Γ-point phonons, permittivity and Born charges with their ground state (24 atoms, 63 k-points, 250-point k-mesh for the density and further k-points of its own for the field's response): 12 min on 16 vCPUs (AMD EPYC).", "pydefect, finite-size charge corrections, 14 runs: 2 to 3 s each on 4 vCPUs (AMD EPYC), summing to 38 s.", "Its runs, timed or not, include those on the perfect crystal, and any on an element, but not those behind its hull of competing phases."]}}